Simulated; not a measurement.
{"formula": "Y6Co2Ge", "space_group": "Immm", "property": "orbital make-up of the electronic states", "method": {"name": "r²SCAN, with Löwdin's projections of the states", "program": "our DFT code", "known_error": "In our tests on 61 crystals, our DFT code and VASP agreed within 0.05 eV on a centre and 1 point on a share nine times in ten, but another choice of orbitals often changes a share by 10 to 60% of itself, and typically moves a centre by 0.1 eV, or by 0.3 for an early metal's d and 0.7 for a metal's p."}, "notes": ["Our DFT code projects the states on free atoms' orbitals, made orthogonal by Löwdin's method, and our own script averages over energy, so counts and shares are approximate.", "A shell's centre is the mean energy of the middle 80% of its filled states, over all its element's atoms, and its marks are the means around their 10% and 90% points. Its count includes its share of the bonds, so a formally empty shell has one too.", "Energies are from the Fermi level, and states are counted down to −12 eV, or −17 for Y 4d, Ge 4s and Ge 4p. A shell may have gaps between its marks, so its centre is a mean and needn't be a level. Weight in a distant band can pull a mark far out, and the centre too.", "Densities of states are of both spins, and are converged to about 5%, except beside narrow peaks and in dips. Those at the Fermi level are averaged over about 0.1 eV, so beside a steep edge they take in its tail.", "The rest of the states lies in shells that aren't named, such as most elements' outer s, or in no orbital, as between the atoms. Most metals' empty p shells aren't projected on, so their neighbours' counts and shares take in part of that weight.", "The d shell of Y is wide enough to take in part of the neighbours' states, so its weight in the filled states and at the Fermi level can be too high.", "The remaining notes are on the crystal's structure and ground state.", "r²SCAN puts the magnetic metals Cr, Fe and Co too low in energy beside many of their compounds, so one that has been made can seem unstable, most of all where that element is among its competing phases.", "r²SCAN can give a metal moments that are too large, or that the real one lacks, and can choose the wrong order."], "values": {"filled_shells": {"Y 4d": {"electrons_per_atom": 2.1, "centre_eV": -1.52, "lower_mark_eV": -3.3, "upper_mark_eV": -0.3}, "Co 3d": {"electrons_per_atom": 7.9, "centre_eV": -1.75, "lower_mark_eV": -2.8, "upper_mark_eV": -0.7}, "Ge 4s": {"electrons_per_atom": 1.4, "centre_eV": -8.48, "lower_mark_eV": -8.8, "upper_mark_eV": -6.5}, "Ge 4p": {"electrons_per_atom": 3.2, "centre_eV": -2.32, "lower_mark_eV": -3.6, "upper_mark_eV": -1.0}}, "states_at_the_fermi_level_per_eV_per_atom": 0.68, "mean_states_per_eV_per_atom_in_ranges_from_the_fermi_level": {"−1.5 to 0 eV": 1.1, "−0.3 to 0 eV": 0.82, "0 to 0.3 eV": 0.59, "0 to 1.5 eV": 1.09}, "shares_at_the_fermi_level_percent": {"Y 4d": 68, "Co 3d": 14, "Ge 4p": 2, "the rest": 16}, "states_at_the_fermi_level_per_eV_per_atom_of_its_element": {"Y 4d": 0.69, "Co 3d": 0.42, "Ge 4s": 0.019, "Ge 4p": 0.12}}, "structure": {"cell": {"a": 9.344, "b": 9.636, "c": 9.848}, "sites": [["Y", "8l", 0, 0.3068, 0.2422], ["Y", "8m", 0.1823, 0, 0.1725], ["Y", "8n", 0.2771, 0.3227, 0], ["Co", "4g", 0, 0.1691, 0], ["Co", "4i", 0, 0, 0.3885], ["Ge", "2b", 0, 0.5, 0.5], ["Ge", "2d", 0.5, 0, 0.5]], "relaxed_in": "r²SCAN", "starting_structure": "a calculated one from the Alexandria database"}, "ground_state": {"method": "r²SCAN", "program": "our DFT code", "energy_above_hull_meV_per_atom": 61, "magnetic_order": "antiferromagnetic"}, "notes_on_the_results": {"notes": ["Within 1.5 eV of the Fermi level the density of states, per eV and atom and averaged over about 0.1 eV, is highest (1.71) at +1.25 eV. Within 1.5 eV of the Fermi level it is lowest (0.55) at +0.20 eV."]}, "run_times": {"this_property": ["Our DFT code, r²SCAN single point with density of states (36 atoms, 75 k-points, 405-point k-mesh for the density of states, spin-polarised): 6.8 min on 16 vCPUs (AMD EPYC)."]}}